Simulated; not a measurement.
{"formula": "Mg3Ni7As4", "space_group": "C2/m", "property": "plasma frequency and Fermi velocity", "method": {"name": "r²SCAN", "program": "The DFT code and BoltzTraP2 26.3.1", "known_error": "In our tests on 28 metals, its plasma frequencies missed the measured ones by 13% in the median and were mostly too high, most of all in the magnets Fe and FeSn, at 1.7 and 2.6 times the measured."}, "notes": ["BoltzTraP2 interpolated the bands from 796 irreducible k-points. The sums over the Fermi surface are at 300 K, without spin–orbit coupling. The plasma frequency is Drude's, unscreened. All electrons are taken to have one mean free path λ, which isn't calculated. Correlations that make electrons heavier are left out."], "values": {"plasma_frequency_eV": 2.95, "rms_fermi_velocity_1e5_m_per_s": 2.89, "resistivity_times_mean_free_path_1e-16_ohm_m2": 18.2, "lowest_plasma_frequency_eV": 2.32, "highest_plasma_frequency_eV": 3.44, "resistivity_times_mean_free_path_along_best_axis_1e-16_ohm_m2": 13.0, "resistivity_times_mean_free_path_along_worst_axis_1e-16_ohm_m2": 28.7}, "structure": {"cell": {"a": 14.17, "b": 3.76, "c": 8.722, "beta": 124.22}, "sites": [["Mg", "2a", 0, 0, 0], ["Mg", "4i", 0.3367, 0, 0.3514], ["Ni", "2c", 0, 0, 0.5], ["Ni", "4i", 0.1683, 0, 0.4239], ["Ni", "4i", 0.3091, 0, 0.9818], ["Ni", "4i", 0.487, 0, 0.7129], ["As", "4i", 0.1085, 0, 0.8201], ["As", "4i", 0.3317, 0, 0.7371]], "relaxed_in": "r²SCAN", "starting_structure": "a calculated one from the Alexandria database"}, "ground_state": {"method": "r²SCAN", "program": "dft", "energy_above_hull_meV_per_atom": 19, "magnetic_order": "none"}, "notes_on_the_results": {"notes": ["The plasma frequency is 3.44 eV along b, 2.99 at 13° from a and 2.32 at 13° from the normal to the ab plane, with a root mean square of 2.95. On their own k-mesh, these sums have 0.55 states per eV and atom at the Fermi level.", "The resistivity times λ is 13.0 × 10⁻¹⁶ Ω m² along b, 18.9 at 4° from a and 28.7 at 4° from the normal to the ab plane, with a harmonic mean of 18.2."]}, "run_times": {"this_property": ["r²SCAN single point with band energies, 5 runs (14 atoms, 288 k-points): from 20 s (bands at 112 k-points) to 43 s (bands at 320 k-points) on 16 vCPUs (AMD EPYC), summing to 2.7 min.", "BoltzTraP2, band interpolation and Boltzmann transport, 3 runs (14 atoms, 9 bands): from 5 s (112 irreducible k-points) to 5 s (796 irreducible k-points) on 4 vCPUs (AMD EPYC), summing to 15 s.", "Together these used 44 vCPU-minutes."]}}